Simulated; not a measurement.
{"formula": "ZrNi2Pt", "space_group": "Cmcm", "property": "optical response and colour of a metal", "method": {"name": "r²SCAN", "program": "dft", "known_error": "In our tests on 21 metals, its reflectance near 633 nm missed the measured one by 4 percentage points in the median, but by 19 to 28 in copper, TiN and AuAl₂, and in an earlier test by 38 in VN."}, "notes": ["The spectrum is that of independent particles, without local fields or spin–orbit coupling. The free electrons' damping isn't calculated, but taken as 0.1 eV. The transitions between bands are smeared by 0.1 eV, and their lifetimes, which would smooth peaks and dips, are left out.", "A reflectance is a flat surface's at normal incidence, and the colour is that of its mirror reflection in daylight. They and ε are means over polarisations. The film is free-standing and has that mean ε, and the sunlight is AM1.5G. The sphere is far smaller than the wavelength, and a value for a range is a mean over photon energy.", "The lowest plasmon is taken as the first energy at which ε₁ rises through zero with an ε₂ under 2, or under 5 if that zero is sharp. The strongest peak of energy loss can lie far higher. Over 8 eV ε₁ often grazes zero, so the plasmon can be many eV wide, and another zero could have counted. Its energy hasn't been tested against measurement."], "values": {"unscreened_plasma_energy_of_free_electrons_eV": 2.5, "least_unscreened_plasma_energy_over_polarisations_eV": 2.12, "polarisation_of_plasmon_and_onset": "along c", "lowest_plasmon_eV": 14.26, "interband_onset_eV": null, "reflectance_percent": {"450 nm": 59, "550 nm": 60, "633 nm": 60, "650 nm": 60}, "permittivity_at_633_nm": {"ε1": 7.9, "ε2": 33}, "interband_ε2": {"0.5 eV": 24, "0.75 eV": 26, "1 eV": 27, "1.25 eV": 41, "1.5 eV": 43, "2 eV": 33, "3 eV": 21, "5 eV": 10}, "colour_CIELAB": {"L*": 82, "a*": 0, "b*": 1, "C*": 1}, "sunlight_absorbed_by_an_opaque_piece_percent": 40, "daylight_through_a_10_nm_film_percent": 13, "width_of_hyperbolic_range_eV": 0.0, "absorption_of_a_small_sphere_in_water_um2_per_um3": {"400 to 700 nm": 9.9, "700 to 1350 nm": 2.4}, "mean_interband_ε2_from_800_to_2500_nm": 32}, "structure": {"cell": {"a": 5.49, "b": 9.282, "c": 4.412}, "sites": [["Zr", "4c", 0, 0.1607, 0.25], ["Ni", "8g", 0.2388, 0.4212, 0.25], ["Pt", "4c", 0, 0.6594, 0.25]], "relaxed_in": "r²SCAN", "starting_structure": "a guess, made by putting other elements into another crystal's structure, and relaxing or resizing it with learned potentials"}, "ground_state": {"method": "r²SCAN", "program": "dft", "energy_above_hull_meV_per_atom": 0, "magnetic_order": "none"}, "notes_on_the_results": {"notes": ["The free electrons' plasma energy is 2.50 eV (2.1 along a, 2.4 along b and 2.9 along c). The plasmon is given for light polarised along c, where the crystal conducts best. That polarisation's ε₁ first rises through zero at 0.44 eV, but with an ε₂ of 38 that is too damped to count as a plasmon. The lowest zero that is sharp, or has little loss, is the plasmon at 14.26 eV.", "Up to 8 eV, the mean ε₂ of the transitions between bands has a local peak of 43 at 1.4 eV. For light polarised along c, the ε₂ of the transitions between bands is already over 1 at 0.3 eV, the lowest energy that is looked at, so no onset is given. A clear window, in which it stays under 1 just above the plasmon, is looked for only where the plasmon lies under 5 eV.", "At 633 nm, by axis, ε is 13 + 37i along a, 17 + 31i along b and −6.6 + 29i along c. Depending on the polarisation, it reflects 60% along a, 56% along b and 64% along c, a contrast of 8 points.", "The absorption of a small sphere of it in water has no strong, clear peak between 0.5 and 5 eV, but rises to 54 μm² per μm³ by 5 eV. The sphere's plasmon needs ε₁ near −3.5 and a small ε₂.", "From 1.63 eV to 2.55 eV, ε₁ is negative for one polarisation and positive for another, and that is the widest of several such stretches. But to count as hyperbolic it has to be larger in size than ε₂ in both, and no such range is 0.05 eV wide. Within that stretch it comes nearest at 1.84 eV, where ε is 14 + 37i along a, 15 + 30i along b and −9.1 + 35i along c."]}, "run_times": {"this_property": ["r²SCAN single point with independent-particle optics (8 atoms, 576 k-points, 76 empty bands, k·p interpolation between the k-points): 94 min on 4 vCPUs (AMD EPYC)."]}}